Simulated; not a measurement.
{"formula": "Ba2Zn5In3", "space_group": "P-4m2", "property": "relaxed structure and formation energy", "method": {"name": "r²SCAN", "program": "dft", "known_error": "On alloys and other crystals with few anions or none in our tests, it missed measured formation enthalpies by 0.05 eV per atom and volumes by 1.5% on average. Its competing phases and elements may have used any of our builds. Put on one zero, their energies agreed within 0.13 meV per atom in nine of ten, but about one magnetic run in fifty ended in another state."}, "notes": ["The hull is built from a list of measured and predicted phases of these elements, in the same method. Most of those were relaxed by a learned potential and then loosely by DFT, which in a few left the potential's cell as it was.", "The states at the Fermi level are averaged over about 0.1 eV.", "A label such as Zn1 counts that element's sites, in the structure's order.", "The formation energy is relative to bcc Ba, hcp Zn and tetragonal In.", "Our list of phases has no other structure of this formula, so none was compared."], "caution": "Some of these results are doubtful; see the notes after them.", "structure": {"cell": {"a": 4.742, "c": 11.007}, "sites": [["Ba", "2g", 0, 0.5, 0.2347], ["Zn", "1a", 0, 0, 0], ["Zn", "1b", 0.5, 0.5, 0], ["Zn", "1c", 0.5, 0.5, 0.5], ["Zn", "2g", 0, 0.5, 0.9012], ["In", "1d", 0, 0, 0.5], ["In", "2g", 0, 0.5, 0.6513]], "relaxed_in": "r²SCAN", "before_relaxation": {"source": "a guess, made by putting other elements into a known structure and scaling its cell", "space_group": "P-4m2", "cell": {"a": 4.695, "c": 11.452}, "sites": [["Ba", "2g", 0, 0.5, 0.25], ["Zn", "1a", 0, 0, 0], ["Zn", "1b", 0.5, 0.5, 0], ["Zn", "1c", 0.5, 0.5, 0.5], ["Zn", "2g", 0, 0.5, 0.8725], ["In", "1d", 0, 0, 0.5], ["In", "2g", 0, 0.5, 0.6368]]}}, "values": {"formation_energy_eV_per_atom": -0.319, "energy_above_hull_meV_per_atom": 99, "cohesive_energy_eV_per_atom": 2.18, "band_gap_eV": 0.0, "states_at_fermi_level_per_eV_per_atom": 0.47, "unenhanced_sommerfeld_coefficient_mJ_per_K2_per_mol_of_atoms": 1.1, "density_g_per_cm3": 6.35, "volume_Å3_per_atom": 24.75, "magnetic_order": "ferromagnetic", "kind_of_order_is_decided_in_this_method": false, "net_moment_μB_per_formula_unit": 0.59, "dimensions_of_bonding": 3, "is_polar": false, "nearest_neighbours_Å": {"Zn–Zn": 2.61, "Zn–In": 2.75, "In–In": 2.9, "Ba–Zn": 3.51}, "neighbours": {"Ba": "11 Zn (4 at 3.51, 5 at 3.67 and 2 at 3.76 Å) and 6 In (4 at 3.58 and 2 at 3.76 Å)", "Zn1 and Zn2": "4 Zn at 2.61 Å and 4 Ba at 3.51 Å [4 more Zn at 3.35 Å]", "Zn3": "8 In (4 at 2.90 and 4 at 3.35 Å) and 4 Ba at 3.76 Å [distorted cuboctahedron]", "Zn4": "4 Zn at 2.61 Å, 1 In at 2.75 Å and 5 Ba at 3.67 Å", "In1": "4 In at 2.90 Å, 4 Zn at 3.35 Å and 4 Ba at 3.76 Å [distorted cuboctahedron]", "In2": "3 Zn (1 at 2.75 and 2 at 2.90 Å), 2 In at 2.90 Å and 4 Ba at 3.58 Å"}, "lowest_mixture_of_other_formulas": [{"formula": "BaIn2", "space_group": "Imma", "share_of_atoms": 0.45, "formation_energy_eV_per_atom": -0.655, "structure_is_from": "the Materials Project"}, {"formula": "BaZn13", "space_group": "Fm-3c", "share_of_atoms": 0.438, "formation_energy_eV_per_atom": -0.216, "structure_is_from": "the Materials Project"}, {"formula": "BaZn5", "space_group": "Cmcm", "share_of_atoms": 0.113, "formation_energy_eV_per_atom": -0.26, "structure_is_from": "the Materials Project"}], "energy_above_that_mixture_meV_per_atom": 99}, "notes_on_the_results": {"notes": ["DFT reaches this structure both by itself and after a learned potential has taken the relaxation's first steps. No distortion of lower symmetry was looked for, except any that an order of spins or orbitals brings, so the crystal may be unstable against one.", "The magnetic order is undecided, since no order with opposed spins was tried. DFT often gives a metal weak moments that the real one lacks, so this one's may not be real."]}, "run_times": {"relaxation_and_ground_state": ["The learned potential PET-MAD, first guess at the structure, which DFT may not use (10 atoms): 13 s on 4 vCPUs (AMD EPYC).", "r²SCAN single point, 6 runs (10 atoms): from 9 s (128 k-points, light settings) to 46 s (75 k-points, spin-polarised) on 4 vCPUs (AMD EPYC), summing to 2.2 min.", "r²SCAN single point (10 atoms, 384 k-points, spin-polarised): 25 s on 16 vCPUs (AMD EPYC).", "r²SCAN relaxation (10 atoms, 192 k-points, 4 steps): 18 s on 16 vCPUs (Intel Xeon).", "r²SCAN relaxation (10 atoms, 64 k-points, 5 steps): 15 s on 4 vCPUs (AMD EPYC).", "r²SCAN single point with band energies (10 atoms, 384 k-points, bands at 101 k-points, spin-polarised): 31 s on 16 vCPUs (AMD EPYC).", "Together these used 31 vCPU-minutes."]}}